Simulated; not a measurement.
{"material": "amorphous Al₈₇La₁₃ oxide", "nominal_atomic_percent": {"Al": 34.8, "La": 5.2, "O": 60.0}, "how_its_cells_were_made": "The learned potential PET-MAD-S 1.6 cooled 6 melts of about 100 atoms (starting temperature 3200 to 3600 K) at 70 to 78 K/ps, with its pressure corrected to DFT's, to 45% of their starting temperature, and then to 300 K in a few ps. VASP, in r²SCAN+rVV10 without spin, then relaxed each glass's atoms and volume at 0 K. Springs kept the hot anions from pairing. So fast a quench leaves more disorder than a real glass has, and the composition may really crystallise or unmix.", "cell": "Number 6 of 6. One cell's values scatter about the glass's.", "atoms_in_the_cell": {"Al": 35, "La": 5, "O": 60}, "structure": {"method": "A learned potential's quench, last relaxed in r²SCAN+rVV10 by our DFT code.", "cubic_cell_side_angstrom": 10.532, "positions_angstrom": {"Al": [[6.3, 0.15, 6.2], [3.95, 0.73, 4.47], [0.52, 8.97, 3.19], [2.11, 1.3, 1.78], [5.48, 2.95, 0.76], [9.15, 8.49, 8.13], [3.77, 9.31, 1.99], [3.12, 8.4, 4.21], [9.49, 3.3, 7.34], [9.42, 7.0, 0.71], [6.99, 6.35, 3.86], [6.73, 7.74, 9.83], [9.23, 0.8, 9.08], [2.74, 3.81, 10.0], [6.78, 2.69, 8.99], [6.85, 8.77, 1.68], [1.34, 1.62, 9.2], [0.9, 7.66, 5.78], [3.01, 9.94, 9.88], [8.1, 9.4, 4.01], [3.5, 6.67, 6.56], [2.2, 3.28, 3.73], [3.58, 9.73, 7.29], [0.38, 4.16, 1.31], [0.42, 9.24, 0.3], [4.98, 5.63, 8.68], [8.53, 4.19, 10.22], [1.1, 4.51, 5.97], [6.31, 7.92, 6.68], [8.98, 3.67, 4.73], [6.37, 2.53, 3.84], [9.94, 5.92, 3.58], [6.57, 4.75, 6.3], [6.01, 0.29, 9.41], [4.44, 5.24, 4.42]], "La": [[9.22, 1.2, 1.99], [3.93, 6.17, 1.41], [4.02, 2.79, 7.0], [0.38, 0.47, 6.15], [0.98, 6.34, 8.8]], "O": [[10.21, 8.38, 1.67], [10.22, 5.73, 1.88], [5.62, 1.23, 4.92], [2.65, 8.22, 7.08], [2.06, 0.14, 8.53], [5.69, 2.31, 2.31], [5.17, 9.34, 6.49], [7.44, 7.93, 8.16], [2.1, 3.14, 5.49], [9.86, 2.4, 5.79], [10.39, 1.91, 8.28], [7.68, 1.15, 9.77], [4.11, 9.75, 3.68], [1.93, 2.18, 0.24], [9.94, 8.16, 9.72], [10.38, 0.32, 10.33], [8.38, 3.38, 8.66], [5.29, 1.92, 9.82], [8.12, 2.48, 3.74], [7.73, 7.46, 0.76], [2.4, 2.88, 8.51], [0.03, 7.39, 4.21], [3.22, 0.55, 6.09], [9.76, 10.01, 4.08], [0.98, 2.93, 2.5], [0.07, 4.58, 4.52], [6.53, 9.42, 10.38], [3.94, 7.06, 4.85], [1.54, 4.88, 0.21], [9.56, 3.23, 0.73], [3.27, 5.3, 8.88], [2.5, 8.15, 2.57], [8.2, 4.12, 6.26], [8.34, 5.24, 3.8], [3.11, 4.71, 3.39], [5.11, 8.3, 1.67], [6.86, 3.77, 0.03], [0.97, 10.51, 2.16], [1.61, 9.08, 4.84], [5.82, 3.88, 4.89], [9.35, 5.7, 9.98], [5.57, 6.47, 10.06], [5.02, 6.95, 7.52], [3.36, 0.12, 0.96], [0.22, 4.52, 7.46], [7.51, 10.22, 2.51], [4.09, 4.99, 6.18], [4.1, 3.99, 0.55], [5.53, 5.8, 3.1], [9.23, 10.19, 7.77], [2.02, 8.58, 10.35], [1.75, 6.14, 6.17], [6.3, 1.18, 7.64], [7.44, 9.45, 5.64], [5.92, 4.21, 7.95], [4.45, 9.95, 8.89], [7.5, 7.9, 3.31], [10.28, 7.78, 7.05], [3.01, 1.7, 3.35], [6.71, 6.46, 5.66]]}}, "density": {"method": "The volume that VASP's r²SCAN+rVV10 gave after the learned potential's quench.", "known_error": "It was 4% from the measured density (root mean square) in 45 oxide glasses and dense films.", "g_per_cm3": 3.69}, "thermal_conductivity": {"method": "Calculated by the harmonic theory of Allen and Feldman, in r²SCAN+rVV10 without spin, by our plane-wave PAW DFT code. That relaxed the cell's atoms again at its volume, to 0.003 eV/Å, and found its force constants by perturbation theory, at 500 eV and Γ. They were interpolated to 4×4×4 wavevectors, with the long-ranged forces of the Born charges. A mode's diffusivity sums its couplings to the others by the heat flux, and we gave that sum's delta function a Gaussian's standard deviation of 1.4 meV, which is four spacings of the lower half of the modes. The modes have Bose–Einstein statistics, and the structure is frozen at every temperature. Anharmonicity, the long free paths of sound waves, any electrons' heat and a film's interfaces are left out.", "known_error": "It usually reads low, and it failed its check on films. For about 55 bulk oxide glasses at room temperature, it gave a median 0.8 of the measured value, and 0.65 to 1.1 for eight in ten. About a quarter of those were measured as diffusivities, which we multiplied by our own heat capacities. For 19 oxide and nitride films the median was 0.8 too, but that range was 0.5 to 1.6, and it predicted the changes between one laboratory's films no better than assuming none. In–Zn and In–Ga–Zn oxides read 0.45 to 0.75, and no oxide of Hf or Zr could be checked. Other temperatures are nearly unchecked, and the cold values can be much lower still, as Si₃N₄'s was at 100 K.", "at_300_k_w_per_m_k": 1.23, "along_x_y_and_z_at_300_k_w_per_m_k": [1.26, 1.17, 1.28], "by_temperature_w_per_m_k": {"100 K": 0.505, "150 K": 0.771, "200 K": 0.974, "250 K": 1.12, "300 K": 1.23, "400 K": 1.38, "500 K": 1.46, "600 K": 1.51}}, "dielectric_response": {"method": "Perturbation theory in r²SCAN+rVV10 by our DFT code, on a shifted 2×2×2 mesh, with the ions' part from the harmonic modes at Γ. One soft mode can dominate that part in a cell.", "known_error": "These weren't themselves checked against measurements. In 356 oxide cells both constants were a median 2% above those of a method in VASP, whose static constant erred by about 25% against measured oxides. That one was 1.6 to 1.8 times too high for five of nine films with much La or Zr, and only 0.4 to 0.6 of the four highest measured constants, those of Nb₂O₅, SrTa₂O₆, LaLuO₃ and a bismuth borate.", "electronic_dielectric_constant": 3.01, "static_dielectric_constant": 14.7, "mean_born_charges_e": {"Al": 2.73, "La": 3.95, "O": -1.92}}, "run_times": ["r²SCAN+rVV10 relaxation, perturbation theory with a field and Allen–Feldman sums in our DFT code (100 atoms): 327 s on 16 vCPUs (AMD EPYC)."]}